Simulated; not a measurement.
{"formula": "Mg3Al7Si4O22", "space_group": "Amm2", "property": "Bader charges", "method": {"name": "r²SCAN, with Bader's analysis of the density", "program": "our DFT code", "known_error": "In our tests on over 100 crystals, our DFT code's and VASP's mean charges of an element differed by 0.01 e in the median, and by about 0.3 e at most, in perchlorates, where our DFT code's match a calculation with all the electrons."}, "notes": ["Sites are numbered by element in the order of the structure's list, and are given only where an element's atoms differ by 0.05 e or more.", "A Bader charge is not an oxidation state: in a salt it's usually smaller, and in an alloy it also counts how the atoms share the space.", "Our own script averages the atoms' charges, and gives any maximum of the density on a bond between two like atoms of a non-metal or metalloid to those atoms.", "The remaining notes are on the crystal's structure and ground state.", "Where the moments lie on non-metals, the gap in r²SCAN can be far narrower than a hybrid functional's.", "r²SCAN can choose the wrong magnetic order, or give one to a crystal that really has none."], "caution": "The crystal's structure or ground state is in some doubt; see the notes after the results.", "structure": {"cell": {"a": 6.723, "b": 16.095, "c": 13.717}, "sites": [["Mg", "2a", 0, 0, 0], ["Mg", "2b", 0.5, 0, 0.295], ["Mg", "4d", 0, 0.121, 0.5083], ["Mg", "4e", 0.5, 0.1188, 0.7777], ["Al", "4d", 0, 0.1847, 0.3127], ["Al", "4d", 0, 0.1863, 0.0055], ["Al", "4e", 0.5, 0.187, 0.2844], ["Al", "8f", 0.2484, 0.2126, 0.6485], ["Al", "8f", 0.2498, 0.0963, 0.1477], ["Si", "2a", 0, 0, 0.3051], ["Si", "2b", 0.5, 0, 0.9898], ["Si", "4d", 0, 0.0973, 0.795], ["Si", "4e", 0.5, 0.0986, 0.4989], ["Si", "4e", 0.5, 0.1798, 0.9757], ["O", "2a", 0, 0, 0.5516], ["O", "2a", 0, 0, 0.7689], ["O", "2b", 0.5, 0, 0.5204], ["O", "2b", 0.5, 0, 0.7393], ["O", "4c", 0.1973, 0, 0.2336], ["O", "4c", 0.3001, 0, 0.0566], ["O", "4d", 0, 0.0836, 0.3662], ["O", "4d", 0, 0.0985, 0.1002], ["O", "4d", 0, 0.0998, 0.9148], ["O", "4d", 0, 0.2293, 0.604], ["O", "4d", 0, 0.2355, 0.4192], ["O", "4e", 0.5, 0.084, 0.9252], ["O", "4e", 0.5, 0.0952, 0.1909], ["O", "4e", 0.5, 0.1033, 0.3783], ["O", "4e", 0.5, 0.2251, 0.6901], ["O", "4e", 0.5, 0.2331, 0.8793], ["O", "8f", 0.1982, 0.1406, 0.7501], ["O", "8f", 0.2166, 0.1844, 0.2386], ["O", "8f", 0.2999, 0.1803, 0.0449], ["O", "8f", 0.3019, 0.1414, 0.5455]], "relaxed_in": "r²SCAN", "starting_structure": "a calculated one from the Alexandria database"}, "values": {"mean_charges_e": {"Mg": 1.77, "Al": 2.59, "Si": 3.33, "O": -1.67}, "charges_of_unlike_sites_e": {"O1": -0.88, "O2": -1.7, "O3": -1.7, "O4": -0.88, "O5": -1.72, "O6": -1.72, "O7": -1.71, "O8": -1.72, "O9": -1.7, "O10": -1.72, "O11": -1.69, "O12": -1.71, "O13": -1.72, "O14": -1.7, "O15": -1.72, "O16": -1.69, "O17": -1.7, "O18": -1.73, "O19": -1.71, "O20": -1.7}, "mean_basin_volumes_Å3": {"Mg": 4.8, "Al": 3.3, "Si": 2.8, "O": 14.7}}, "ground_state": {"method": "r²SCAN", "program": "our DFT code", "energy_above_hull_meV_per_atom": 52, "magnetic_order": "ferromagnetic", "kind_of_order_is_decided_in_this_method": false}, "notes_on_the_results": {"notes": ["The remaining notes are on the crystal's structure and ground state.", "The magnetic order is undecided, since the lowest states are too close to rank with confidence.", "The gap depends on the order: in r²SCAN and on the same k-points, another state, with opposed spins and no net moment, has a gap that is 0.06 eV wider."]}, "run_times": {"this_property": ["Our DFT code, r²SCAN single point with Bader charges (72 atoms, 64 k-points, spin-polarised): 3.0 min on 16 vCPUs (Intel Xeon)."]}}